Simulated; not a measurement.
{"what": "Modifying a surface, as before an etch: O replaced by 2 Br, on bare bixbyite Y₂O₃(111)", "coverage": "12 exchanges in the cell, which is 6.2 per nm², or 12 for each (1×1) cell of the unreconstructed face", "series": "The coverage changes, through 1, 3, 6, 9 and 12 in the cell.", "method": "Plane-wave PAW DFT in our DFT code, with a smooth cutoff centred on 570 eV, a Γ-centred 2×2 mesh, a dipole correction, and Gaussian smearing of 0.02 eV, extrapolated to zero. Slabs and gases were relaxed in r²SCAN+rVV10. RPBE, rev-vdW-DF2 and HSE06 are single points on the r²SCAN+rVV10 structures and lattice, and of those only rev-vdW-DF2 has dispersion. The cell keeps the untreated lattice, so a modified layer can be strained. Energies have no zero-point, thermal or spin–orbit terms, and none is a barrier. Each slab's energy had a search for lower electronic states, spin-polarised ones included (a lighter one in HSE06). Each gas is the lowest of a few shapes, in each functional's own lowest spin, which needn't be the measured ground state.", "starting_surface": "Y₄₈O₇₂, over 194.0 Å². The slab was cut from the bulk crystal, with 3 trilayers, of which the lowest is held. Its back is bare and relaxed.", "search": "Basin hopping with short anneals, on the learned potentials PET-MAD-XS and PET-MAD-S (1.6), which have no spin, tried 17,997 structures, with the added atoms on the surface, in its bonds and beneath it. From the lowest, 200 more were tried on another learned potential. The lowest structures at a neighbouring coverage (after a further search) and with other added elements were also tried here, first on a learned potential. The surface's own atoms could move, but none was added or lost beyond the exchange, which fixes only the net composition. A structure didn't count if a molecule had come off, if two like added atoms had bonded, if one lay among the held atoms, or if it stood over 6 Å above the starting top. DFT calculated 20 of them and relaxed 10, with PET-MAD-S choosing the optimiser's steps. The lowest in this cell needn't be the real surface's form, nor one that it can reach.", "known_errors": "This surface's values haven't been checked against measurements. On elemental metals, r²SCAN+rVV10 overbound 14 measured adatoms by a mean 12% of their bonds (0.41 eV), and RPBE erred by 5%. Against nine measured enthalpies of reactions among main-group gases, the bare electronic energies were off by a mean 2% (0.16 eV) in r²SCAN+rVV10, 8% in RPBE, 5% in rev-vdW-DF2 and 2% in HSE06. Against four of tungsten's fluorides, which also lack spin–orbit coupling, r²SCAN+rVV10 overbound by a mean 7% (0.9 eV). Removal energies haven't been checked against measurements, and aren't etch rates. They can jump by several eV between coverages, with how well the hole heals. Of about 1,600 whose remaining atoms another calculation also reached, a fifth were over 10% lower with the rest in its lowest known form. RPBE's removal energies can be far below the others'. In one test each on Si, TiN and HfO₂, relaxing the slabs in RPBE at its own volume raised them by 1, 5 and 19% (up to 0.65 eV), which closed under a fifth of that difference. A second search, twice as hard and from another seed, ended over 0.05 eV a cell above or below the first in 3 of 78 plain overlayers, and in 33 of 76 rebuilt layers. Those 33 differed by a median 3% of the mean reaction energy (0.04 eV), and four by over 10%. On the same structures and one k-point, VASP differed from our DFT code by a mean 0.7% in both 173 reaction energies (0.01 eV) and 100 removal energies (0.03 eV). Lower structures can still have been missed. A rebuilt layer's shift of levels depends on the structure that its search ended in, which all the methods share. In 76 such layers a second search moved it by a mean 22% (0.24 eV) in r²SCAN+rVV10, and by up to 2 eV, with a change of sign. It moved 78 plain overlayers' shifts by a mean 4%, and seven of those by 0.05 to 0.5 eV.", "lowest_structure_in_r²SCAN+rVV10": "Back bonds broken in the cell, besides those of the atoms that were exchanged: 5. Added atoms that lie beneath a neighbour: 9. Atoms other than H, N, O, S and halogens that lie over 1.2 Å from the starting places that they best match: 2 Y (up to 4.4 Å; 2 lifted by over 1.5 Å, and at most 4.0). New bonds among the surface's own atoms: 8 Y–O.", "reaction_energies_eV (negative is downhill)": [{"reaction": "O(surface) + 2 HBr(g) → 2 Br(surface) + H₂O(g)", "mean_from_the_starting_surface": {"r²SCAN+rVV10": -2.12, "RPBE": -1.15, "rev-vdW-DF2": -1.8, "HSE06": -1.78}, "methods_on_its_sign": "they agree", "mean_from_9_to_12_in_the_cell": {"r²SCAN+rVV10": -0.62, "RPBE": 0.04, "rev-vdW-DF2": -0.44, "HSE06": -0.38}}, {"reaction": "O(surface) + Br₂(g) → 2 Br(surface) + 1/2 O₂(g)", "mean_from_the_starting_surface": {"r²SCAN+rVV10": -0.68, "RPBE": 0.26, "rev-vdW-DF2": -0.27, "HSE06": -0.25}, "methods_on_its_sign": "they disagree, though the two with dispersion agree"}], "taking_off_an_atom": {"about": "The energy to take one atom of the surface into the gas, alone or with ligands from within 5 Å. PET-MAD-S ranked up to 12 unlike atoms that have enough within that reach, mostly with only their own and the nearest others, and DFT relaxed what the easiest of those left behind. That had no further search, so each value is an upper bound on its reaction's energy in this cell. A lone atom was taken from a modified site. Bonds and moves are net changes, since a like atom can drop into the hole. Only these products were tried.", "from_this_surface": [{"leaves_as": "YBr₃(g)", "its_unpaired_electrons_in_r²SCAN+rVV10": 0, "energy_eV": {"r²SCAN+rVV10": 2.61, "RPBE": 1.08, "rev-vdW-DF2": 2.34, "HSE06": 1.75}, "methods_on_the_sign": "they agree", "bonds_cut": {"Y–Br": 5}, "its_ligands": "It had 3 of its 3 ligands already.", "atoms_tried": 5, "largest_move_of_the_rest_Å": 1.87}]}, "the_modified_layer": {"about": "All in r²SCAN+rVV10, as means over each group. For the surface's own atoms, two numbers are the values before and after the modification. Bonds are judged by distance. A back bond joins two of the starting surface's atoms, other than H and terminal groups, and counts as broken once it's 25% longer or another atom has gone into it. ICOHP (more negative for a stronger covalent bond, and not a bond energy) and the bond order ICOBI come from our DFT code's own, still provisional projection, and compare only between bonds of the same elements. Bader's charges are left out where their basins are in doubt. Löwdin's depend on the projection, and show only trends.", "added_atoms": [{"atoms": "10 Br, bonded to 3 Y", "height_over_those_Å": 1.97, "Bader_charge_e": -0.7, "Löwdin_charge_e": -0.21, "Br–Y": {"length_Å": 2.911, "range_Å": [2.66, 3.11], "ICOHP_eV": -2.41, "ICOBI": 0.39}}, {"atoms": "7 Br, bonded to 3 Y, with at least one of those over 0.6 Å above it", "height_over_those_Å": 0.39, "Bader_charge_e": -0.73, "Löwdin_charge_e": -0.24, "Br–Y": {"length_Å": 2.915, "range_Å": [2.75, 3.23], "ICOHP_eV": -2.41, "ICOBI": 0.37}}, {"atoms": "3 Br, bonded to 2 Y", "height_over_those_Å": 1.28, "Bader_charge_e": -0.69, "Löwdin_charge_e": -0.29, "Br–Y": {"length_Å": 2.831, "range_Å": [2.75, 2.93], "ICOHP_eV": -2.96, "ICOBI": 0.53}}, {"atoms": "2 Br, bonded to 1 Y", "height_over_those_Å": 1.67, "Bader_charge_e": -0.67, "Löwdin_charge_e": -0.31, "Br–Y": {"length_Å": 2.582, "ICOHP_eV": -4.96, "ICOBI": 1.05}}, {"atoms": "1 Br, bonded to 2 Y, with at least one of those over 0.6 Å above it", "height_over_those_Å": 0.94, "Bader_charge_e": -0.7, "Löwdin_charge_e": -0.24, "Br–Y": {"length_Å": 2.752, "ICOHP_eV": -3.26, "ICOBI": 0.51}}, {"atoms": "1 Br, bonded to 4 Y, with at least one of those over 0.6 Å above it", "height_over_those_Å": 1.01, "Bader_charge_e": -0.75, "Löwdin_charge_e": -0.25, "Br–Y": {"length_Å": 3.062, "range_Å": [2.85, 3.22], "ICOHP_eV": -1.84, "ICOBI": 0.28}}], "lowest_and_highest_added_atom_over_the_starting_top_Å": [-1.75, 4.79], "mean_distance_to_the_nearest_like_added_atom_Å": {"Br": 3.54}, "the_surface's_atoms": [{"atoms": "4 Y, bonded to 1 Br of the added atoms", "rise_Å": -0.19, "Bader_charge_e": [2.2, 2.17], "change_of_Löwdin_charge_e": -0.1, "back_bonds_an_atom": {"before": 6.0, "kept": 5.0, "lost_in_the_exchange": 1.0}, "kept_back_bonds": {"to": "O", "length_Å": [2.304, 2.24], "ICOHP_eV": [-3.38, -3.8], "ICOBI": [0.437, 0.493]}}, {"atoms": "7 Y, bonded to 3 Br of the added atoms", "rise_Å": 0.09, "Bader_charge_e": [2.18, 2.15], "change_of_Löwdin_charge_e": -0.19, "back_bonds_an_atom": {"before": 5.0, "kept": 3.6, "broken": 0.6, "lost_in_the_exchange": 0.9, "new": {"O": 0.4}}, "kept_back_bonds": {"to": "O", "length_Å": [2.247, 2.248], "ICOHP_eV": [-3.85, -3.71], "ICOBI": [0.532, 0.499]}}, {"atoms": "7 Y, bonded to 4 Br of the added atoms", "rise_Å": 0.18, "Bader_charge_e": [2.19, 2.12], "change_of_Löwdin_charge_e": -0.24, "back_bonds_an_atom": {"before": 5.4, "kept": 2.6, "lost_in_the_exchange": 2.9, "new": {"O": 0.1}}, "kept_back_bonds": {"to": "O", "length_Å": [2.291, 2.223], "ICOHP_eV": [-3.56, -3.99], "ICOBI": [0.474, 0.554]}}, {"atoms": "2 lifted Y, bonded to 6 Br of the added atoms", "rise_Å": 3.92, "Bader_charge_e": [2.19, 2.07], "change_of_Löwdin_charge_e": -0.27, "back_bonds_an_atom": {"before": 5.5, "kept": 0.0, "broken": 0.5, "lost_in_the_exchange": 5.0}}], "broken_back_bonds_in_the_cell": 5}, "levels_eV": {"about": "The edges are the highest filled and lowest empty levels on the mesh, from the vacuum over the top face. The whole slab's are often states of its untreated back, so the upper half's take only levels with a third or more of their weight above about the starting slab's middle, and can jump by 1 eV or more as a level crosses that share. They are a thin slab's, which may be surface states, and aren't the bulk's ionisation energy or electron affinity.", "edges": {"r²SCAN+rVV10": {"before": {"whole_slab": [-5.7, -2.19], "upper_half": [-5.7, -2.19]}, "after": {"whole_slab": [-7.66, -4.63], "upper_half": [-7.66, -4.02]}}, "HSE06": {"before": {"whole_slab": [-6.37, -1.99], "upper_half": [-6.37, -1.99]}, "after": {"whole_slab": [-8.15, -4.49], "upper_half": [-8.15, -3.65]}}}, "rise_of_the_vacuum_level_over_the_held_atoms'_potential": {"r²SCAN+rVV10": 2.44, "RPBE": 2.36, "rev-vdW-DF2": 2.22, "HSE06": 2.48}}, "other_structures": {"others_that_r²SCAN+rVV10_relaxed_to_within_0.01_to_0.2_eV_a_cell": 2}, "structure": {"about": "Relaxed in r²SCAN+rVV10, in Cartesian Å, and without its 46 deepest atoms.", "cell": [[14.966, 0.0, 0.0], [-7.483, 12.961, 0.0], [0.0, 0.0, 28.0]], "added": ["Br 11.60 0.44 14.82", "Br 3.44 4.15 14.77", "Br 1.09 0.70 14.16", "Br -0.80 3.78 14.13", "Br 5.58 11.84 11.43", "Br 1.81 5.59 11.38", "Br 1.57 11.70 11.33", "Br 3.78 2.03 11.31", "Br -3.44 8.44 11.29", "Br 11.32 2.20 11.28", "Br -5.45 11.87 11.18", "Br 7.38 8.69 11.12", "Br 7.55 2.08 11.10", "Br 9.39 5.43 11.08", "Br 5.52 5.38 11.04", "Br 3.73 8.74 11.03", "Br -0.03 2.15 10.99", "Br -1.83 5.35 10.98", "Br 0.01 8.62 10.98", "Br -1.92 11.80 10.97", "Br 2.97 4.02 8.57", "Br 7.83 11.05 8.29", "Br 1.42 1.24 8.28", "Br 13.09 0.59 8.28"], "others": ["Y 13.51 1.22 13.25", "Y 1.79 3.25 13.00", "Y 3.43 12.78 9.76", "Y -5.30 9.54 9.73", "Y 5.67 3.16 9.19", "Y 7.50 6.49 9.14", "Y 9.38 3.22 9.13", "Y 3.78 6.62 9.11", "Y -0.09 12.95 9.06", "Y 11.27 6.38 9.04", "Y 1.85 9.64 9.01", "Y -0.03 6.44 9.01", "Y -3.75 12.86 9.01", "Y 5.50 9.72 8.99", "Y -1.80 9.72 8.99", "Y -1.78 3.35 8.92", "O 7.50 4.30 8.66", "O 5.53 1.08 8.65", "O 5.65 7.64 8.63", "O 11.23 4.22 8.61", "O 9.43 0.91 8.57", "O 3.64 10.96 8.55", "O 1.87 7.48 8.54", "O 9.47 7.66 8.53", "O 0.10 10.81 8.52", "O -1.91 7.60 8.52", "O -3.82 10.61 8.47", "O -0.11 4.44 8.32", "O 5.63 3.30 6.98", "O 7.48 6.42 6.96", "O 9.30 3.25 6.94", "O 3.92 6.61 6.82", "O 7.26 0.03 6.80", "O 11.32 6.25 6.77", "O 5.45 9.60 6.70", "O 1.95 9.55 6.70", "O -3.55 12.88 6.69", "O -1.74 9.86 6.68", "O -0.14 6.58 6.63", "O -1.94 3.40 6.60", "Y 7.49 4.31 6.20", "Y 1.88 7.29 6.20", "Y -2.07 7.69 6.20", "Y 0.24 10.91 6.20", "Y 9.39 7.29 6.19", "Y 9.10 1.18 6.18", "Y 0.05 4.36 6.09", "Y -3.73 10.74 6.06", "Y 3.69 10.83 6.06", "Y 3.99 4.49 5.99", "Y 5.59 1.31 5.97", "Y 5.83 7.45 5.96", "Y 11.03 4.19 5.93", "Y 2.17 0.85 5.69", "Y 7.14 10.64 5.65", "Y 13.14 1.45 5.63", "O -5.84 11.62 5.41", "O 5.50 12.18 5.41", "O 0.32 2.09 5.40", "O 2.06 12.12 5.36", "O -4.06 8.68 5.36", "O 2.00 5.13 5.31"]}, "beyond_DFT": {"method": "The RPA is exact exchange and the random-phase approximation's correlation on PBEsol's orbitals, in our DFT code, as single points without spin on the r²SCAN+rVV10 structures, and rSE adds renormalised single excitations. The slabs have one shifted k-point, or 2×2 where that needed a large correction, and 10 Å or more of vacuum, and the response a cutoff of 200 eV, with our DFT code's own corrections for the mesh and that cutoff. A 2×2 mesh moved three such energies by at most 2%, and six with large corrections by 1 to 22% (about 0.02 eV at most). 400 eV moved three on Si(100) by about 1%. These values haven't been checked against measurements.", "k_mesh": "1×1", "reaction": "O(surface) + 2 HBr(g) → 2 Br(surface) + H₂O(g)", "mean_from_the_starting_surface_eV": {"RPA": -1.95, "RPA+rSE": -1.95}, "doubts": ["rSE may overbind on a metal with an empty d shell: against 13 measured adsorptions on TiO₂ it did so by a mean 29% (0.23 eV), where the plain RPA erred by 8%."]}, "second_code": {"method": "r²SCAN+rVV10 single points on the same structures, in our DFT code and in VASP (600 eV), in eV. Both use one k-point, so they compare the codes and aren't converged values.", "O(surface) + 2 HBr(g) → 2 Br(surface) + H₂O(g)": {"our DFT code": -2.11, "VASP": -2.08}, "taking off YBr₃(g)": {"our DFT code": 2.59, "VASP": 2.58}}, "run_times": ["r²SCAN+rVV10 relaxation of the starting surface in our DFT code, with other functionals' single points (120 atoms): 1,367 s on 16 vCPUs (Intel Xeon).", "r²SCAN+rVV10 relaxations of a gas in our DFT code, with other functionals' single points, 5 runs (2 to 4 atoms): 116 to 800 s each on 8 vCPUs (AMD EPYC).", "relaxations with the treatment undone, on the learned potential PET-MAD-S (1.6): 132 s on 16 vCPUs (Intel Xeon).", "HSE06 single points in our DFT code, from r²SCAN+rVV10's states (120 atoms): 60 s on one H200.", "basin hopping on the learned potentials PET-MAD-XS and PET-MAD-S (1.6), 3 runs (132 atoms): 3,607 to 4,809 s each on 16 vCPUs (AMD EPYC).", "relaxations with a learned potential, and not DFT, 3 runs (132 atoms): 2 to 26 s each on one shared H100.", "r²SCAN+rVV10 relaxations of a coverage's candidates in our DFT code, with other functionals' single points (132 atoms): 5,348 s on 16 vCPUs (Intel Xeon).", "r²SCAN+rVV10 relaxations of the surfaces that products leave behind, in our DFT code, with other functionals' single points (128 atoms): 2,861 s on 16 vCPUs (Intel Xeon).", "HSE06 single points in our DFT code, from r²SCAN+rVV10's states (132 atoms): 120 s on one H100.", "single point with r²SCAN+rVV10 in our DFT code, 3 runs (120 to 132 atoms): 227 to 269 s each on 16 vCPUs (Intel Xeon).", "the RPA on PBEsol's orbitals, in our DFT code, 3 runs (3 to 132 atoms): 14 to 159 s each on one H100.", "the RPA on PBEsol's orbitals, in our DFT code (2 atoms): 13 s on one H200."]}